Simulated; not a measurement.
{"formula": "ScAl3", "space_group": "Pm-3m", "property": "the thermal expansion, the Grüneisen parameter, and the volume and bulk modulus when warm", "method": {"name": "quasi-harmonic phonons, starting from the crystal as relaxed in r²SCAN", "program": "The DFT code; the learned potential PET-OMAD; the learned potential PET-MAD; the learned potential PET-OMat", "settings": {"functional": "PBEsol", "axes": false}, "run_in": "PBEsol", "by_quantity": ["bulk modulus: PBEsol, Reuss's bound at 300 K, on the crystal relaxed again in that", "Grüneisen parameter, linear thermal expansion: PBEsol, quasi-harmonic to first order, at 300 K, on the crystal relaxed again in that", "heat capacity: PBEsol, quasi-harmonic to first order, at constant pressure, with the electrons' part, if any, at 300 K, on the crystal relaxed again in that", "mean linear thermal expansion: PBEsol, quasi-harmonic to first order, on the crystal relaxed again in that"], "in_general": "Phonons at a few wavevectors are calculated with the crystal pulled and pushed, after relaxing it in the chosen functional. Grüneisen's relation gives the expansion, at the volume of 0 K. Further anharmonicity and magnetic disorder are left out. For 50 simple crystals at 300 K, PBEsol and r²SCAN were typically 5–10% off measurement, and one time in ten a quarter off (Adachi, 2009; Corruccini and Gniewek, 1961; others). The DFT code gives the forces and stresses. Our own scripts take the compliance and the phonons by finite differences, and sum over the modes. Learned potentials, on structures that they relaxed, usually guide the choice of wavevectors and swelling.", "caveats": ["Learned potentials only chose its wavevectors and screened its stability.", "Here the full approximation takes each frequency as a straight line in the strain. In our test on seven cubic crystals, a fifth to a third of its rise over the first-order value came from that simplification.", "This first-order formula was chosen here over the full quasi-harmonic one because it matched measured expansions better, and this crystal may have been among those compared."]}, "values": {"mean_linear_thermal_expansion_at_300_K_by_PBEsol_in_10⁻⁶/K": 13.0, "mean_linear_thermal_expansion_from_300_to_1000_K_by_PBEsol_in_10⁻⁶/K": 14.2, "mean_Grüneisen_parameter_at_300_K_by_PBEsol": 1.58, "thermal_pressure_coefficient_at_300_K_by_PBEsol_in_MPa/K": 3.47, "Reuss_bulk_modulus_at_300_K_by_PBEsol_in_GPa": "87.1 (and 91.5 at 0 K without vibrations)", "heat_capacity_at_constant_pressure_at_300_K_by_PBEsol_in_J/(K·mol_of_atoms)": 22.9, "volume_at_300_K_with_vibrations_by_PBEsol_in_Å³_per_atom": "17.12 (and 16.87 without them)", "mean_linear_thermal_expansion_at_300_K_in_the_full_quasi-harmonic_approximation_by_PBEsol_in_10⁻⁶/K": 13.7, "share_of_the_positive_part_of_the_expansion_at_300_K_that_modes_with_a_negative_Grüneisen_parameter_cancel_by_PBEsol_in_%": 0}, "structure": {"cell": {"a": 4.086}, "sites": [["Sc", "1a", 0, 0, 0], ["Al", "3c", 0, 0.5, 0.5]], "relaxed_in": "r²SCAN", "starting_structure": "a calculated one from the Materials Project"}, "notes_on_the_results": {"notes": ["Thermal expansion, quasi-harmonic to first order, in the DFT code with PBEsol, after relaxing the crystal again in that method, to 16.87 Å³ per atom. The phonons are frozen waves at 2 special wavevectors, in supercells of up to 16 atoms, with the crystal pulled and pushed by up to 0.8%. The wavevectors were chosen by the learned potentials PET-OMAD and PET-MAD, which give 15.4 and 17.5 × 10⁻⁶/K for the mean coefficient, on structures that the potentials relaxed and DFT didn't. In our tests such a set typically missed a denser one's mean coefficient by 1%, and one time in ten by 4%.", "At 300 K the mean linear coefficient is 13.0 × 10⁻⁶/K. The mean coefficient is 6.0 at 100 K, 11.3 at 200 K, 13.7 at 400 K, 14.0 at 500 K, 14.4 at 700 K, 14.7 at 1000 K and 14.9 at 1300 K, and averages 14.2 from 300 to 1000 K. The modes and the stiffness are kept as at 0 K, so a real crystal's coefficient usually rises further when hot.", "At 300 K the coefficient is the mean Grüneisen parameter, 1.58, times the heat capacity, 2.19 J/(K cm³), over three times the bulk modulus, 89.2 GPa by Reuss's bound, all at the volume that zero-point motion gives at 0 K. The first two multiply to the thermal pressure coefficient, by which the pressure rises at fixed volume: 3.47 MPa/K. The full quasi-harmonic approximation, which lets the crystal soften as it swells, gives 13.7 × 10⁻⁶/K, which is no surer. Here the full approximation takes each frequency as a straight line in the strain. In our test on seven cubic crystals, a fifth to a third of its rise over the first-order value came from that simplification.", "The lowest third of the modes, at 174 cm⁻¹ on average and with 65% of their kinetic energy on Al, have a Grüneisen parameter of 1.55, and add 4.4 × 10⁻⁶/K to the mean coefficient. For the middle third (244 cm⁻¹, 86% on Al) those are 1.52 and 4.1, and for the highest (307 cm⁻¹, 75% on Al) 1.69 and 4.3. In our test, a finer set of wavevectors typically moved such a parameter by under 0.1, but by up to 0.4, and a frequency by up to 6%. The electrons add 0.1 × 10⁻⁶/K to the mean coefficient. No mode at these wavevectors has a negative Grüneisen parameter.", "Zero-point motion changes the static crystal's volume by +0.75%, and warming to 300 K by a further +0.70%, which makes 17.12 Å³ per atom. That takes the bulk modulus from the static crystal's 91.5 GPa to 87.1. The heat capacity at 300 K is 22.5 J/(K·mol of atoms) at constant volume, and 22.9 at constant pressure. Of each, 0.2 is the electrons'.", "The calculated modes' frequencies follow, in cm⁻¹ at the volume of 0 K, with each one's Grüneisen parameter under an even pressure in brackets. At q = (1/4, 1/4, 0), which stands for 50.0% of the zone: 118 (1.22), 135 (1.70), 204 (1.68), 212 (1.64), 232 (1.61), 240 (1.69), 254 (1.38), 256 (1.58), 284 (1.68), 309 (1.67), 317 (1.61), 321 (1.58). At q = (1/2, 1/4, 1/4), which stands for 50.0% of the zone: 172 (1.61), 184 (1.60), 190 (1.40), 192 (1.75), 196 (1.49), 246 (1.25), 251 (1.52), 259 (1.46), 277 (1.96), 304 (1.65), 313 (1.69), 330 (1.65). Here q is in the reciprocal axes of the conventional cell.", "In DFT the crystal is stable at the wavevectors that were calculated, near the volume that zero-point motion gives it, and hasn't been tested elsewhere. The electrons are smeared by 0.25 eV, which can hide an instability that comes from states near the Fermi level. The crystal is stable throughout the zone in the learned potentials PET-OMAD, PET-MAD and PET-OMat, on structures that the potentials relaxed and DFT didn't. Left out are defects, melting and other changes of phase, and any anharmonicity beyond the modes' shift with strain."], "on_the_method": {"caveats": ["The wavevectors were chosen by the learned potentials PET-OMAD and PET-MAD, which give 15.4 and 17.5 × 10⁻⁶/K for the mean coefficient, on structures that the potentials relaxed and DFT didn't. In our tests such a set typically missed a denser one's mean coefficient by 1%, and one time in ten by 4%.", "For the middle third (244 cm⁻¹, 86% on Al) those are 1.52 and 4.1, and for the highest (307 cm⁻¹, 75% on Al) 1.69 and 4.3. In our test, a finer set of wavevectors typically moved such a parameter by under 0.1, but by up to 0.4, and a frequency by up to 6%."]}}, "run_times": {"this_calculation": ["PBEsol single point, 17 runs: from 1 s (4 atoms, 128 k-points) to 20 s (16 atoms, 96 k-points) on 4 vCPUs, summing to 2.9 min.", "PBEsol relaxation, 2 runs (4 atoms, 4 steps): 4 s (9×9×9 k-mesh) and 8 s (3,456 k-points) on 4 vCPUs (Intel Xeon).", "The learned potential PET-OMAD, relaxation, and quasi-harmonic phonons in supercells (4-atom unit cell): 57 s on 4 vCPUs (AMD EPYC).", "The learned potential PET-MAD, relaxation, and quasi-harmonic phonons in supercells (4-atom unit cell): 82 s on 4 vCPUs (AMD EPYC).", "The learned potential PET-OMat, relaxation, and quasi-harmonic phonons in supercells (4-atom unit cell): 57 s on 4 vCPUs (AMD EPYC).", "Together these used 25 vCPU-minutes."]}}